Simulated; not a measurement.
{"formula": "Mg2PdPt3Si4", "space_group": "P-4m2", "property": "optical response and colour of a metal", "method": {"name": "r²SCAN", "program": "dft", "known_error": "In our tests on 21 metals, its reflectance near 633 nm missed the measured one by 4 percentage points in the median, but by 19 to 28 in copper, TiN and AuAl₂, and in an earlier test by 38 in VN."}, "notes": ["The spectrum is that of independent particles, without local fields or spin–orbit coupling. The free electrons' damping isn't calculated, but taken as 0.1 eV. The transitions between bands are smeared by 0.1 eV, and their lifetimes, which would smooth peaks and dips, are left out.", "A reflectance is a flat surface's at normal incidence, and the colour is that of its mirror reflection in daylight. They and ε are means over polarisations. The film is free-standing and has that mean ε, and the sunlight is AM1.5G. The sphere is far smaller than the wavelength, and a value for a range is a mean over photon energy.", "The lowest plasmon is taken as the first energy at which ε₁ rises through zero with an ε₂ under 2, or under 5 if that zero is sharp. The strongest peak of energy loss can lie far higher. Over 8 eV ε₁ often grazes zero, so the plasmon can be many eV wide, and another zero could have counted. Its energy hasn't been tested against measurement."], "values": {"unscreened_plasma_energy_of_free_electrons_eV": 5.13, "least_unscreened_plasma_energy_over_polarisations_eV": 4.95, "polarisation_of_plasmon_and_onset": "none, as they are those of the mean ε", "lowest_plasmon_eV": 18.98, "interband_onset_eV": null, "reflectance_percent": {"450 nm": 53, "550 nm": 56, "633 nm": 56, "650 nm": 55}, "permittivity_at_633_nm": {"ε1": -5.3, "ε2": 16}, "interband_ε2": {"0.5 eV": 100, "0.75 eV": 44, "1 eV": 32, "1.25 eV": 23, "1.5 eV": 17, "2 eV": 15, "3 eV": 7.6, "5 eV": 7.9}, "plasmonic_quality_−ε1/ε2_at_633_nm": 0.33, "colour_CIELAB": {"L*": 80, "a*": -2, "b*": 4, "C*": 4}, "sunlight_absorbed_by_an_opaque_piece_percent": 35, "daylight_through_a_10_nm_film_percent": 29, "width_of_hyperbolic_range_eV": 0.0, "absorption_of_a_small_sphere_in_water_um2_per_um3": {"400 to 700 nm": 23, "700 to 1350 nm": 5.8}, "mean_interband_ε2_from_800_to_2500_nm": 38}, "structure": {"cell": {"a": 3.914, "c": 10.57}, "sites": [["Mg", "2g", 0, 0.5, 0.2424], ["Pd", "1a", 0, 0, 0], ["Pt", "1b", 0.5, 0.5, 0], ["Pt", "2g", 0, 0.5, 0.6374], ["Si", "1c", 0.5, 0.5, 0.5], ["Si", "1d", 0, 0, 0.5], ["Si", "2g", 0, 0.5, 0.8604]], "relaxed_in": "r²SCAN", "starting_structure": "a calculated one from the Alexandria database"}, "ground_state": {"method": "r²SCAN", "program": "dft", "energy_above_hull_meV_per_atom": 100, "magnetic_order": "none"}, "notes_on_the_results": {"notes": ["The free electrons' plasma energy is 5.13 eV (5.2 across c and 4.9 along c). The mean ε₁ first rises through zero at 3.47 eV, but with an ε₂ of 6.6 that is too damped to count as a plasmon. The lowest zero that is sharp, or has little loss, is the plasmon at 18.98 eV. By axis, the lowest plasmons are: none under 8 eV (a zero at 2.98 eV is too damped) across c and 3.68 eV along c.", "Up to 8 eV, the mean ε₂ of the transitions between bands has a local peak of 9.2 at 4.5 eV. It is already over 1 at 0.3 eV, the lowest energy that is looked at, so no onset is given. A clear window, in which it stays under 1 just above the plasmon, is looked for only where the plasmon lies under 5 eV.", "At 633 nm, by axis, ε is −2.4 + 13i across c and −11 + 22i along c. Depending on the polarisation, it reflects 50% across c and 66% along c, a contrast of 16 points.", "Between 0.5 and 5 eV, a small sphere of it in water absorbs with its most prominent peak at 3.48 eV, where its cross-section for each volume is 58 μm² per μm³ and ε is −2.8 + 3.3i for the polarisation that absorbs most. The sphere's plasmon needs ε₁ near −3.5 and a small ε₂.", "From 5.64 eV to 8 eV, the highest that is looked at, ε₁ is negative for one polarisation and positive for another, and that is the widest of several such stretches. But to count as hyperbolic it has to be larger in size than ε₂ in both, and no such range is 0.05 eV wide. Within that stretch it comes nearest at 7.32 eV, where ε is 1.4 + 5.8i across c and −1.3 + 5.5i along c."]}, "run_times": {"this_property": ["r²SCAN single point with independent-particle optics (10 atoms, 384 k-points, 192-point k-mesh for the optics, 126 bands, k·p interpolation between the k-points): 86 s on 4 vCPUs (Intel Xeon)."]}}